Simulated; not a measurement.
{"formula": "InP", "space_group": "F-43m", "property": "point defect", "of": {"defect": "Li on In's site"}, "method": {"name": "r²SCAN+rVV10 supercell at one k-point, searched from several starting structures in PBEsol, corrected for its size, and set against HSE06's band edges, with the energies of the states that are stable or nearly so from a larger supercell of 128 atoms", "program": "VASP 6.6.1, with our DFT code for the band edges and the permittivity, and pydefect 0.10.1 for the correction", "known_error": "This sort of defect wasn't checked systematically, but donors' levels deeper than 0.1 eV were 0.4 eV from measured ones on average, and anion vacancies' 0.6 eV; formation energies were 0.5 eV off for Schottky and Frenkel pairs, nearly all in halides, and a like calculation of neutral oxygen vacancies was 0.8 eV off; those tests had no larger supercell."}, "notes": ["Charges from 0 to −2 were calculated, in a supercell of 54 atoms whose images lie 12.5 Å apart. There, at one mean-value k-point, away from Γ, VASP relaxed ten defect structures with PBEsol, and then, with r²SCAN+rVV10, the best at each charge that the defect held. A relaxation stops, often at its first step in the second functional, once it is predicted to gain under 4 meV more in the first or 8 meV in the second, and that gain is counted. One that runs out of steps may have up to 50 meV left. The size correction (after Kumagai and Oba) uses a static permittivity of 12.5.", "Only the nearest neighbours are listed, so longer bonds may be left out."], "caution": "The crystal's structure or ground state is in some doubt; see the notes after the results.", "structure": {"cell": {"a": 5.886}, "sites": [["In", "4a", 0, 0, 0], ["P", "4c", 0.25, 0.25, 0.25]], "relaxed_in": "r²SCAN+rVV10", "starting_structure": "a measured one from the Crystallography Open Database"}, "values": {"host_band_gap_eV": 1.42, "stable_charges": [0, -1, -2], "further_charges_may_be_stable": true, "transition_levels": [{"charges": "0/-1", "above_valence_band_eV": 0.04, "below_conduction_band_eV": 1.37, "kind": "shallow acceptor"}, {"charges": "-1/-2", "above_valence_band_eV": 0.18, "below_conduction_band_eV": 1.24, "kind": "shallow acceptor"}], "formation_energy_with_fermi_level_at_valence_band_top_eV": {"0": 2.96, "-1": 3.01, "-2": 3.19}, "formation_energy_with_fermi_level_in_mid_gap_eV": 1.77, "growth_for_these_energies": {"favours_the_defect": "most", "chemical_potentials_from_elements_at_0_K_eV": {"Li": -1.12, "In": -0.57}, "in_equilibrium_with": ["solid LiP₂ (structure by analogy)", "solid Li₃InP₂ from our own calculations"]}}, "ground_state": {"method": "r²SCAN+rVV10", "program": "our DFT code", "energy_above_hull_meV_per_atom": 0, "magnetic_order": "none"}, "notes_on_the_results": {"notes": ["Aligned by the mean electrostatic potential, HSE06's valence-band top lies 0.23 eV below r²SCAN+rVV10's, and its conduction-band bottom 0.12 eV above r²SCAN+rVV10's, whose gap is 1.06 eV with the supercell's settings. Unless it is said below, a deep level stays put while those edges move, so its depth changes by that edge's shift.", "With r²SCAN+rVV10, VASP also relaxed the states that are stable or nearly so in a larger supercell, of 128 atoms whose images lie 16.6 Å apart, and corrected them likewise. That changed their energies by +0.17 eV at 0 and 0.00 eV at −2. The results include those changes, while the structures and any other state's energy are the first cell's. Counting from the valence-band top, the first cell alone gave (0/−1) shallow, about 0.045 eV from the valence-band top by a hydrogen-like model; (−1/−2) shallow, about 0.18 eV from the valence-band top by a hydrogen-like model.", "The level (0/−1) is shallow: no deeper state of its hole was found by a search that began in PBEsol, and a hydrogen-like model with a calculated band mass of 0.52 free-electron masses binds it by roughly 0.045 eV. The level (−1/−2) is shallow: no deeper state of its hole was found by a search that began in PBEsol, and a hydrogen-like model with a calculated band mass of 0.52 free-electron masses binds it by roughly 0.18 eV.", "At a charge of −2, it has 4 P at 2.40 Å, where In had 4 P at 2.55 Å.", "At a charge of 0 it or the atoms near it can rearrange, but the best such structure that was found misses being stable by 0.20 eV where it comes nearest: it has 4 P at 2.32 to 2.73 Å, where In had 4 P at 2.55 Å, and lies 0.7 Å off the site, and one P atom has moved 1.3 Å towards the defect's site, and two P have formed a bond of 2.27 Å.", "No run was made at a positive charge, since the search stops where PBEsol shows no level of the defect's own for more holes, so such a state isn't ruled out.", "The functionals r²SCAN+rVV10, HSE06 and DD-RSH-CAM agree that this defect can turn negative (an acceptor level), and that it is stable at a charge of 0, −1 and −2. A level counts here however deep it is, and needn't dope the crystal. Further charges may be stable in each. No level has a value in two of them. These results aren't independent: each hybrid starts from r²SCAN+rVV10's structures and spins and tries no other charge, and r²SCAN+rVV10 takes HSE06's band edges.", "Across a series of dopants on In's site in this crystal, r²SCAN+rVV10, HSE06 and DD-RSH-CAM mostly agree on the trend of the levels that all three give as values. Among 12 dopants, 31 pairs of those levels have the same charges and lie at least 5% of the gap apart in some functional, and all three put 28 of these pairs in the same order. That leaves out any level that one of them doesn't settle, on which they may agree less. On whether a dopant can turn positive, negative, both or neither anywhere in the gap, they agree for 19 of the 21 whose stable charges all three give.", "The remaining notes are on the crystal's structure and ground state.", "At its size, the gap in r²SCAN+rVV10 is typically 20 to 40% too narrow, by our tests, and can be under half the real one."]}, "run_times": {"this_property": ["Our DFT code, r²SCAN single point, 2 runs (2 atoms): 2 s (6×6×6 k-mesh) and 3 s (9×9×9 k-mesh) on 4 vCPUs (Intel Xeon).", "Our DFT code, r²SCAN single point with band energies, 3 runs (2 atoms): from 4 s (7×7×7 k-mesh, bands at 4 k-points) to 7 s (6×6×6 k-mesh, bands at 45 k-points) on 4 vCPUs, summing to 17 s.", "Our DFT code, HSE06 single point with band energies (2 atoms, 7×7×7 k-mesh, bands at 2 k-points): 11 s on 16 vCPUs (AMD EPYC).", "Our DFT code, r²SCAN DFPT Γ-point phonons, permittivity and Born charges with their ground state (2 atoms, 432 k-points, 2,000-point k-mesh for the density and further k-points of its own for the field's response): 14 s on 4 vCPUs (AMD EPYC).", "pydefect, finite-size charge corrections, 9 runs: 2 to 3 s each on 4 vCPUs (AMD EPYC), summing to 21 s.", "Its runs, timed or not, include those on the perfect crystal, and any on an element, but not those behind its hull of competing phases."]}}